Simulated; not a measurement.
{"reaction": "Nb(NMe2)5 → Nb(NMe2)4 + NMe2", "what": "Loss of NMe2 from pentakis(dimethylamido)niobium as a radical, in the gas", "ligands": {"NMe2": "dimethylamido"}, "about": "Each species is calculated as one uncharged molecule in vacuum, in its lowest form found, whatever its form in a real solid, liquid or vapour. Molecules are chosen to fill series, and some have never been made.", "series": ["Loss of NMe2 from M(NMe2)5 as a radical, in the gas", "Loss of X from NbX5 as a radical, in the gas", "Loss of NMe2 from Nb(NMe2)Z4 as a radical, in the gas"], "method": {"program": "The DFT code, in Gaussian basis sets, with all electrons and scalar relativity (X2C).", "structures": "Shapes, conformers and spins were searched with the learned potential OrbMol-v2. The lowest few of each spin were then relaxed in PBE0-D3(BJ), which also gave the harmonic vibrations. That used x2c-TZVPPall on C and H, and the energies' basis on other atoms.", "energies": "Single points on those structures, each with a search for lower electronic states, in x2c-TZVPPall (quadruple zeta from K on) with added diffuse functions, and with no counterpoise correction. Open shells are unrestricted, and so is a singlet where that lowers it. Each species has the spin that is lowest in ωB97M-V, which is the main method. ωB97M(2) is a double hybrid. Its second-order term can fail badly for a partly filled d shell, above all in the first row.", "thermal_terms": "An ideal gas at 1 bar, of rigid rotors with PBE0-D3(BJ)'s unscaled harmonic vibrations. The entropy of modes under about 100 cm⁻¹ is damped by Grimme's formula. Only one conformer counts, so entropies and free energies of floppy molecules are rough. All the methods share these terms, and the spin–orbit shift.", "charges_and_bond_orders": "Intrinsic charges and spin populations come from the DFT code's own form of intrinsic atomic orbitals, and bond orders are Wiberg–Mayer indices in similar orbitals.", "spin_orbit_coupling": "Its shift is that of self-consistent two-component PBE0, in a triple-zeta basis with spin–orbit core potentials on heavy atoms. A light degenerate radical has its first-order lowering instead, and a free F, Cl or Br atom has its hydride's shift plus that lowering (an atom's from the DFT code's built-in PBE atom)."}, "check_against_measurements": "This reaction counts as unchecked, as the check had too few cases like it. On 30 measured transition metals' bond enthalpies (nearly all to F, Cl or methyl, and none of them to Zr or Hf), ωB97M-V is off by a mean of 18 kJ/mol (4.8%), and passes the marks that were set beforehand.", "check_of_the_search": "Of 139 random reactions that were searched again, with 2.5 times the effort and other random starts, 0 of 263 species and 2 of 32 saddles came out over 4 kJ/mol lower. The largest fall in a barrier was 41 kJ/mol (13%). The reaction enthalpies moved by a mean of 0.1 kJ/mol (0.04%). That leaves out 1 whose repeat hadn't ended.", "products_less_reactants": {"enthalpy_at_298_K_kJ_per_mol": {"ωB97M-V": 206.8, "PBE0-D3(BJ)": 199.1, "r²SCAN-D4": 212.9, "ωB97M(2)": 232.8}, "agreement": "The 4 values agree on its sign. They span 34 kJ/mol, or 16% of ωB97M-V's.", "its_parts_kJ_per_mol": {"ωB97M-V electronic energy": 219.8, "spin–orbit shift": -0.1, "PBE0-D3(BJ) zero-point energy": -18.3, "heating to 298 K": 5.4}, "PBE0-D3(BJ)_entropy_at_298_K_J_per_mol_K": 216, "ωB97M-V_Gibbs_energy_at_1_bar_kJ_per_mol": {"298 K": 142, "500 K": 102, "700 K": 63}, "D3(BJ)_dispersion's_part_of_PBE0's_value_kJ_per_mol": 36.6}, "the_broken_bond_in_PBE0-D3(BJ)": {"ligand": "NMe2", "distances_Å": {"Nb–N": 2.04}, "bond_order": 0.9, "relaxed_force_constant_N_per_m": 243, "ligand's_intrinsic_charge_e": -0.31, "ligand's_Bader_charge_e": -0.5, "electronic_energy_to_part_the_unrelaxed_fragments_kJ_per_mol": 320, "their_relaxation_afterwards_kJ_per_mol": {"the rest": -107, "the ligand": -1}}, "ceilings_on_the_rate": {"method": "A rough ceiling, as no path was searched: the equilibrium constant, times the rate at which the two products would rejoin if every collision of hard spheres 5 Å across did so, and at most kT/h. A barrier to rejoining, a change of spin or the need to line up makes the real rate lower, perhaps by powers of ten. It's the forward rate alone, in the high-pressure limit, so a small molecule at a reactor's pressure can be far slower, and a surface far faster. The rates aren't checked against measurements, and an error of 10 kJ/mol changes one 8-fold at 300 °C. The methods share their entropies, whose error can be tenfold too, and isn't in the spread.", "200 °C": {"log10_of_the_rate_per_s": {"ωB97M-V": -2.0, "PBE0-D3(BJ)": -1.2, "r²SCAN-D4": -2.7, "ωB97M(2)": -4.9}, "spread_across_methods_in_powers_of_ten": 3.7, "in_ωB97M-V": {"set_by": "the products' parting", "ΔH_kJ_per_mol": 206, "log10_of_the_prefactor_of_exp(−ΔH/RT)_per_s": 20.7}}, "300 °C": {"log10_of_the_rate_per_s": {"ωB97M-V": 1.8, "PBE0-D3(BJ)": 2.5, "r²SCAN-D4": 1.3, "ωB97M(2)": -0.6}, "spread_across_methods_in_powers_of_ten": 3.1, "in_ωB97M-V": {"set_by": "the products' parting", "ΔH_kJ_per_mol": 205, "log10_of_the_prefactor_of_exp(−ΔH/RT)_per_s": 20.5}}, "400 °C": {"log10_of_the_rate_per_s": {"ωB97M-V": 4.5, "PBE0-D3(BJ)": 5.1, "r²SCAN-D4": 4.0, "ωB97M(2)": 2.4}, "spread_across_methods_in_powers_of_ten": 2.6, "in_ωB97M-V": {"set_by": "the products' parting", "ΔH_kJ_per_mol": 203, "log10_of_the_prefactor_of_exp(−ΔH/RT)_per_s": 20.2}}}, "species": [{"species": "Nb(NMe2)5", "name": "pentakis(dimethylamido)niobium", "formula": "C10H30N5Nb", "spin": "singlet", "starts_relaxed": {"by the learned potential": 40, "by DFT, until clearly higher": 1}, "in_PBE0-D3(BJ)": {"bonds_to_the_centre": [{"ligand": "NMe2", "count": 2, "distances_Å": {"Nb–N": 2.022}, "bond_order": 0.9, "relaxed_force_constant_N_per_m": 253, "ligand's_intrinsic_charge_e": -0.31}, {"ligand": "NMe2", "count": 2, "distances_Å": {"Nb–N": 2.04}, "bond_order": 0.9, "relaxed_force_constant_N_per_m": 243, "ligand's_intrinsic_charge_e": -0.31}, {"ligand": "NMe2", "count": 1, "distances_Å": {"Nb–N": 1.984}, "bond_order": 0.98, "relaxed_force_constant_N_per_m": 323, "ligand's_intrinsic_charge_e": -0.27}], "angles_degrees": {"N–Nb–N": [85, 87, 102, 109, 141, 156]}, "centre's_charge_e": {"intrinsic": 1.49, "Bader": 2.52}, "dipole_moment_D": 0.57, "highest_filled_level_eV": -5.45, "orbital_gap_eV": 4.81, "zero_point_energy_kJ_per_mol": 1075.5, "entropy_at_298_K_J_per_mol_K": 668, "strongest_harmonic_infrared_bands_[cm⁻¹,km/mol]": [[985, 512], [2956, 376], [2967, 619], [2978, 228], [2993, 389]], "atoms_Å": "Nb 0.000 0.000 0.000; C -3.018 -0.655 0.308; N -1.992 0.127 -0.322; C -2.547 1.195 -1.111; H -3.736 -1.043 -0.429; H -3.601 -0.068 1.036; H -2.585 -1.504 0.840; H -3.170 0.793 -1.923; H -1.760 1.798 -1.566; H -3.182 1.874 -0.523; C 1.181 -0.232 2.860; N 1.338 -0.444 1.449; C 2.522 -1.208 1.153; H 0.323 0.411 3.061; H 1.027 -1.176 3.407; H 2.073 0.241 3.297; H 2.529 -2.190 1.650; H 3.422 -0.671 1.487; H 2.619 -1.385 0.081; C -1.307 2.401 1.612; N -0.198 1.816 0.908; C 1.008 2.563 1.180; H -2.210 1.811 1.469; H -1.110 2.464 2.693; H -1.506 3.427 1.271; H 1.867 2.127 0.669; H 0.903 3.603 0.839; H 1.241 2.598 2.254; C -0.909 -2.513 -1.354; N -0.224 -2.020 -0.181; C -0.084 -3.073 0.787; H -1.040 -1.724 -2.096; H -0.336 -3.326 -1.822; H -1.904 -2.915 -1.113; H 0.534 -3.897 0.402; H -1.060 -3.511 1.049; H 0.372 -2.700 1.701; C 1.029 1.798 -2.227; N 0.966 0.468 -1.668; C 1.698 -0.479 -2.476; H 0.499 2.510 -1.596; H 0.580 1.828 -3.230; H 2.069 2.137 -2.324; H 2.762 -0.212 -2.533; H 1.312 -0.502 -3.505; H 1.620 -1.484 -2.063"}}, {"species": "Nb(NMe2)4", "name": "tetrakis(dimethylamido)niobium", "formula": "C8H24N4Nb", "spin": "doublet", "⟨S²⟩_in_ωB97M-V": 0.754, "starts_relaxed": {"by the learned potential": 32, "by DFT, until clearly higher": 1}, "in_PBE0-D3(BJ)": {"bonds_to_the_centre": [{"ligand": "NMe2", "count": 4, "distances_Å": {"Nb–N": 1.993}, "bond_order": 0.94, "relaxed_force_constant_N_per_m": 307, "ligand's_intrinsic_charge_e": -0.32}], "angles_degrees": {"N–Nb–N": [109, 110]}, "centre's_charge_e": {"intrinsic": 1.3, "Bader": 2.19}, "centre's_intrinsic_spin_population": 1.04, "dipole_moment_D": 0.0, "highest_filled_level_eV": -4.34, "orbital_gap_eV": 4.02, "zero_point_energy_kJ_per_mol": 854.4, "entropy_at_298_K_J_per_mol_K": 604, "strongest_harmonic_infrared_bands_[cm⁻¹,km/mol]": [[980, 328], [989, 204], [2967, 1016], [3001, 381], [3096, 179]], "atoms_Å": "Nb 0.000 0.000 0.000; C 0.999 2.760 0.769; N 0.050 1.706 1.029; C -0.640 1.895 2.281; H 1.529 2.579 -0.169; H 0.501 3.737 0.686; H 1.750 2.847 1.569; H 0.054 1.951 3.131; H -1.332 1.070 2.467; H -1.226 2.826 2.279; C -2.079 -2.208 -0.048; N -1.817 -0.804 0.155; C -3.029 -0.024 0.176; H -1.144 -2.772 -0.088; H -2.626 -2.395 -0.983; H -2.684 -2.625 0.770; H -3.684 -0.323 1.008; H -2.802 1.037 0.301; H -3.611 -0.138 -0.750; C 0.932 -0.621 -2.820; N 0.424 0.376 -1.911; C -0.015 1.564 -2.600; H 1.814 -0.254 -3.367; H 0.185 -0.914 -3.572; H 1.232 -1.520 -2.277; H -0.423 2.290 -1.893; H 0.816 2.050 -3.133; H -0.794 1.345 -3.346; C 1.099 -2.118 1.875; N 1.344 -1.280 0.727; C 2.739 -1.252 0.364; H 1.372 -3.164 1.673; H 1.678 -1.796 2.753; H 0.041 -2.099 2.146; H 2.902 -0.589 -0.489; H 3.374 -0.900 1.190; H 3.101 -2.251 0.081"}}, {"species": "NMe2", "name": "dimethylaminyl radical", "formula": "C2H6N", "smiles": "C[N]C", "spin": "doublet", "⟨S²⟩_in_ωB97M-V": 0.754}], "run_times": ["search over shapes, conformers and spins, with the learned potential OrbMol-v2, 3 runs (9 to 46 atoms): 11 to 698 s each on 4 vCPUs (AMD EPYC).", "PBE0-D3(BJ) relaxations and vibrations, in the DFT code, 2 runs (37 to 46 atoms): 822 to 883 s each on 16 vCPUs (AMD EPYC).", "single points in four functionals, with PBE0's charges and bond orders, in the DFT code, 2 runs (37 to 46 atoms): 380 to 556 s each on 16 vCPUs (AMD EPYC).", "PBE0-D3(BJ) relaxations and vibrations, in the DFT code (9 atoms): 16 s on 4 vCPUs (AMD EPYC).", "single points in four functionals, with PBE0's charges and bond orders, in the DFT code (9 atoms): 31 s on 4 vCPUs (AMD EPYC).", "PBE0 single points without and with spin–orbit coupling, in the DFT code, 2 runs (37 to 46 atoms): 61 to 341 s each on 16 vCPUs (AMD EPYC).", "PBE0 single points without and with spin–orbit coupling, in the DFT code (9 atoms): 23 s on 4 vCPUs (AMD EPYC).", "PBE0-D3(BJ) single points of the two unrelaxed fragments, in the DFT code (37 atoms): 36 s on 16 vCPUs (AMD EPYC)."]}